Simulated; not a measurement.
{"formula": "Ba3Au", "space_group": "Pnma", "property": "electric field gradients and quadrupole couplings", "method": {"name": "r²SCAN", "program": "dft", "known_error": "These runs use the DFT code's usual PAW data, as the ground state did."}, "notes": ["The gradients are for atoms at rest. Vzz is the tensor's principal value of largest size. A coupling is the size of eQVzz/h, for the isotope's tabulated quadrupole moment Q (Stone, IAEA, INDC(NDS)-0833, 2021). A site's number counts its element's sites in the structure's order.", "Spin–orbit coupling is left out, which can move the gradients at and beside Au. In our tests it moved some heavy elements' by next to nothing, and Bi's in Bi₂Se₃ by over half.", "The remaining notes are on the crystal's structure and ground state.", "r²SCAN can give a metal moments that are too large, or that the real one lacks, and can choose the wrong order."], "caution": "Some of these results are doubtful; see the notes after them.", "values": {"sites": {"Ba1": {"Vzz_1e21_V_per_m2": -5.75, "asymmetry": 0.38, "isotope": "137Ba", "quadrupole_coupling_size_MHz": 32.8, "highest_NQR_line_MHz": 16.8}, "Ba2": {"Vzz_1e21_V_per_m2": 3.13, "asymmetry": 0.56, "isotope": "137Ba", "quadrupole_coupling_size_MHz": 17.9, "highest_NQR_line_MHz": 9.4}, "Au": {"Vzz_1e21_V_per_m2": 20.1, "asymmetry": 0.2, "Vzz_axis": "along a", "isotope": "197Au", "quadrupole_coupling_size_MHz": 265, "highest_NQR_line_MHz": 133}}}, "structure": {"cell": {"a": 8.429, "b": 11.959, "c": 7.693}, "sites": [["Ba", "4c", 0.0352, 0.25, 0.1626], ["Ba", "8d", 0.1573, 0.0746, 0.6881], ["Au", "4c", 0.3712, 0.25, 0.9369]], "relaxed_in": "r²SCAN", "starting_structure": "a calculated one from the Alexandria database"}, "ground_state": {"method": "r²SCAN", "program": "dft", "energy_above_hull_meV_per_atom": 8, "magnetic_order": "ferromagnetic", "kind_of_order_is_decided_in_this_method": false}, "notes_on_the_results": {"notes": ["By Löwdin's projections in the DFT code, Au's d orbitals hold 9.70 electrons, and dxy + dx²−y² − (dxz + dyz)/2 − dz² is +0.01, with z along the axis of Vzz. These counts move charge from anions to cations, so they compare only between sites with like neighbours, and to about 0.03 electron. A positive imbalance makes Vzz more positive, but uneven p orbitals, which aren't counted, often outweigh it.", "The gradient at Au is less sure than the known error says. Those of linear gold(I) were 11 to 38% too small, and those of square-planar gold(III) up to 1.9 mm/s off, most of all where the measured one is near zero.", "At Ba1 and Ba2, a coarser mesh of k-points may change the gradient by up to a quarter, or by 0.04 × 10²¹ V/m² where it is small.", "The remaining notes are on the crystal's structure and ground state.", "The crystal lies 8 meV per atom above another structure of this formula, one from our own calculations in space group P6_322."]}, "run_times": {"this_property": ["r²SCAN single point with electric field gradients (16 atoms, 240 k-points, spin-polarised): 2.0 min on 16 vCPUs (Intel Xeon).", "r²SCAN single point with electric field gradients on a coarser k-mesh as a check (16 atoms, 120 k-points, spin-polarised): 1.7 min on 16 vCPUs (Intel Xeon).", "r²SCAN single point (16 atoms, 120 k-points, spin-polarised): 14 min on 16 vCPUs (AMD EPYC).", "Together these used 4.6 vCPU-hours."]}}